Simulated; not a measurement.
{"material": "amorphous SiO₂/largely crystalline HfO₂ with an oxide layer of 75% Gd and 25% Ba", "family": "dipole layers between amorphous silica and largely crystalline hafnia", "design": {"dopant": "Ba", "codopant": "Gd", "share": 75}, "added_cations_1e14_per_cm2": {"Ba": 1.81, "Gd": 5.44}, "method": "Learned potentials made this structure. NEP89 quenched the two films, and PET-MAD relaxed them, and then, with every mass set to 25 u, melted the middle of the stack at 5000 K, held it at 3200 K for 4.5 ps, cooled it to 1400 K in 9 ps and then to 100 K, and relaxed it. r²SCAN in VASP at 420 eV (PAW, Γ point, dipole correction) then relaxed it for up to 12 steps, towards 0.12 eV/Å. Atoms tagged 0 stayed where the potentials put them, and those tagged 2 moved as one body. A threshold shift is the vacuum step of a blank, which is the same stack with a layer of HfO₂, less this stack's. The learned potential is poor for open 4f shells, so it melted Y in place of Gd, and only the DFT relaxation tells the two apart. There Gd is trivalent, with its 4f electrons held in the core, so their levels are left out of the gap. Our DFT code has no PAW file of Eu, Gd or Yb with 4f in the core, so VASP calculated these cells. The undoped ones are our DFT code's.", "check_against_measurements": "This method missed its check: for six elements, differences between mean shifts were 0.32 V off, where 0.25 was allowed and predicting no change gives 0.44. That supports a large change's direction, and not its size. The other quantities are unchecked. No measured shift was compared for Ba. Measured with Gd alone, in other stacks: about −0.35 V from a cap of unknown dose, though +0.11 V without the gate's silicon overlayer (Caraveo-Frescas et al., Applied Physics Letters, 2012).", "limits": "There is no silicon channel, gate metal or fixed charge, and the layer was put at the interface by hand. The potentials have no explicit long-range electrostatics. PET-MAD's energies favour large dipoles more than r²SCAN's do, so it probably exaggerates differences between layers. The slab's free faces can set its gap. The melt's height is fixed by an assumed volume for each oxide, which the added thickness mostly repeats.", "note": "This is one small glass. Its step scatters from glass to glass by 0.6 to 1.2 V, depending on the layer, so only the mean of many is a prediction. A state's shares are of its weight inside VASP's PAW spheres, and another division would give other shares.", "zero_of_the_shifts": "The blank only adds HfO₂ to HfO₂, which should shift nothing, yet its vacuum step lies 0.26 ± 0.05 V from that of the stack with no layer, for an unknown cause. So the zero of these shifts is unsure by about that much, and those from the blank were mostly more negative than the measured ones.", "threshold_shift_of_all_cells_V": {"mean": -0.857, "standard_error": 0.074, "cells": 128, "mean_from_the_stack_with_no_layer": -0.592}, "r2SCAN": {"vacuum_step_hafnia_less_silica_eV": -0.771, "slab_gap_eV": 3.429, "highest_filled_state_shares": {"Si": 0.0, "O": 0.92, "Hf": 0.08, "Gd": 0.0, "Ba": 0.0}, "lowest_empty_state_shares": {"Si": 0.0, "O": 0.15, "Hf": 0.84, "Gd": 0.0, "Ba": 0.0}, "threshold_shift_V": -0.39, "largest_force_left_eV_per_angstrom": 0.151, "dopants": {"Ba": {"effective_coordination_number": 6.49, "oxygen_bond_angstrom": 2.739, "share_of_its_oxygens_on_Si": 0.62, "share_of_its_oxygens_on_Hf": 0.46}, "Gd": {"effective_coordination_number": 5.61, "oxygen_bond_angstrom": 2.302, "share_of_its_oxygens_on_Si": 0.36, "share_of_its_oxygens_on_Hf": 0.64}}, "Si_O_Si_bridges": 42, "oxygens_on_one_Si": 12, "O_O_bonds": 0}, "structure_from_the_learned_potentials": {"cell_angstrom": [10.5, 10.5, 30.0], "elements": "Si Si O O Si O Si O Si Si O O O O O O Si O O Si O O Si O O O O O Si O O O O Si O O Si Si O O Si O Si Si O O Si Si O O O O O O Si O O O O O O O Si O O Si O Si Si O O Si O O O O O O Hf O Hf O O O Hf O O O O O O O Hf O O Hf O O O Hf O Hf Hf Hf Hf O Hf O Hf Hf O Hf O O O O O Hf O O Hf Hf O O Hf Hf O O O O O O O O O Hf Hf O O O Hf O Hf Hf Gd Ba Gd O O Gd O O Gd O O Gd Gd O Ba O O O O", "tags": "0101000011100001110111100100111111100110000111000101011000111001111011102221111221112111112212221111212212212112212121122121211112111222112111121111111111111111111", "positions_angstrom": [[4.026, 0.804, 6.325], [8.702, 4.721, 10.296], [7.85, 9.579, 5.479], [6.1, 7.672, 9.93], [6.425, 9.243, 6.237], [7.815, 1.216, 8.693], [9.622, 6.257, 6.154], [5.628, 2.714, 8.972], [6.418, 9.719, 13.415], [2.765, 2.443, 11.139], [8.43, 4.794, 11.918], [0.784, 2.546, 5.634], [5.471, 4.987, 5.685], [0.204, 5.222, 5.454], [9.85, 6.064, 7.773], [5.983, 9.242, 11.918], [7.043, 2.26, 9.696], [1.631, 9.864, 9.589], [6.724, 6.075, 7.746], [6.55, 6.263, 9.298], [1.628, 6.195, 9.378], [3.687, 3.651, 10.542], [7.643, 5.992, 12.709], [9.876, 7.841, 5.807], [8.093, 5.905, 5.645], [2.701, 8.131, 11.178], [2.8, 4.302, 5.573], [1.184, 4.244, 7.647], [6.714, 5.256, 14.772], [6.984, 1.895, 11.24], [10.266, 4.631, 9.981], [2.322, 1.781, 9.705], [5.639, 0.627, 13.683], [4.663, 3.966, 9.296], [5.534, 5.193, 9.909], [3.598, 0.368, 7.858], [8.024, 10.09, 8.602], [1.704, 6.784, 10.91], [6.034, 8.623, 14.502], [4.524, 2.376, 6.169], [1.084, 0.961, 5.937], [5.212, 10.276, 5.853], [9.383, 9.387, 6.049], [7.029, 8.488, 10.955], [7.989, 3.567, 9.502], [5.006, 8.776, 17.216], [1.238, 4.073, 6.035], [2.177, 0.593, 8.647], [4.113, 4.438, 7.826], [8.005, 1.575, 15.9], [6.049, 7.687, 5.838], [2.016, 5.822, 12.11], [2.629, 0.649, 5.456], [8.066, 9.411, 10.111], [4.081, 1.132, 13.695], [6.734, 9.429, 7.839], [9.28, 9.691, 7.654], [1.032, 0.646, 7.525], [8.064, 6.126, 9.853], [1.543, 2.856, 12.045], [0.869, 10.009, 12.259], [10.432, 10.447, 5.356], [4.257, 4.004, 6.268], [7.96, 10.175, 13.387], [8.232, 5.807, 14.243], [1.382, 9.149, 11.005], [0.352, 7.812, 11.024], [0.467, 5.274, 8.667], [7.078, 2.814, 16.464], [6.126, 5.56, 13.185], [3.596, 1.363, 12.133], [6.55, 6.152, 6.152], [5.492, 9.835, 23.832], [7.958, 8.416, 22.49], [2.943, 9.959, 23.946], [2.734, 1.528, 17.451], [8.051, 1.848, 20.134], [0.169, 1.213, 21.94], [6.739, 8.174, 16.426], [10.466, 9.986, 23.989], [9.794, 1.412, 23.636], [3.129, 0.1, 14.522], [0.252, 8.298, 21.918], [6.181, 4.027, 19.492], [9.561, 4.75, 23.503], [3.466, 5.012, 16.119], [4.17, 2.525, 14.496], [4.524, 6.368, 18.997], [6.068, 6.247, 15.801], [0.327, 4.79, 21.832], [3.054, 6.616, 23.873], [7.982, 4.564, 22.319], [2.692, 1.414, 19.433], [0.558, 3.075, 23.782], [8.427, 6.442, 23.964], [6.714, 10.02, 22.263], [7.477, 6.738, 20.465], [4.006, 2.688, 20.199], [4.206, 0.16, 19.263], [2.99, 6.284, 17.572], [5.522, 1.36, 22.027], [3.147, 3.049, 16.09], [4.197, 8.298, 23.384], [1.887, 3.071, 22.257], [0.237, 7.546, 16.469], [2.71, 8.325, 21.97], [1.599, 10.022, 22.339], [1.38, 6.626, 20.23], [4.249, 1.112, 23.636], [9.828, 1.261, 19.926], [2.716, 4.538, 18.79], [9.619, 8.091, 23.541], [0.367, 6.502, 23.845], [5.306, 5.169, 21.812], [2.788, 4.863, 22.029], [9.547, 9.753, 19.981], [5.775, 1.802, 24.644], [4.41, 4.662, 20.049], [2.674, 8.297, 18.658], [8.645, 3.022, 24.345], [6.923, 6.39, 22.446], [0.769, 4.836, 19.533], [8.033, 0.932, 22.915], [1.497, 2.913, 15.178], [4.317, 4.999, 23.538], [7.641, 5.212, 18.853], [10.407, 10.421, 14.944], [5.328, 8.303, 21.732], [0.954, 5.928, 17.569], [3.473, 3.076, 23.707], [1.545, 10.354, 20.208], [9.765, 7.558, 18.608], [9.392, 4.556, 19.331], [5.546, 6.828, 23.82], [2.727, 1.207, 22.115], [1.68, 6.526, 22.275], [8.084, 8.467, 19.364], [6.678, 9.796, 20.2], [6.005, 4.355, 24.324], [1.152, 2.8, 20.174], [9.305, 0.076, 16.616], [0.654, 9.328, 17.383], [0.806, 8.527, 19.466], [6.834, 2.869, 23.405], [3.007, 9.72, 16.793], [3.564, 7.146, 13.79], [4.704, 8.553, 19.571], [10.09, 1.255, 17.992], [7.731, 9.637, 17.673], [0.965, 1.361, 13.633], [0.371, 7.22, 14.5], [2.404, 7.684, 16.119], [9.787, 8.827, 13.585], [7.848, 7.492, 12.089], [7.269, 7.044, 18.001], [6.006, 1.611, 19.479], [7.662, 1.97, 13.329], [9.631, 2.382, 13.365], [0.331, 4.667, 13.618], [5.8, 2.257, 17.269], [8.879, 8.432, 15.793], [7.775, 4.072, 17.196], [6.733, 3.626, 14.956]]}, "structure_after_r2SCAN": {"cell_angstrom": [10.5, 10.5, 30.0], "elements": "Si Si O O Si O Si O Si Si O O O O O O Si O O Si O O Si O O O O O Si O O O O Si O O Si Si O O Si O Si Si O O Si Si O O O O O O Si O O O O O O O Si O O Si O Si Si O O Si O O O O O O Hf O Hf O O O Hf O O O O O O O Hf O O Hf O O O Hf O Hf Hf Hf Hf O Hf O Hf Hf O Hf O O O O O Hf O O Hf Hf O O Hf Hf O O O O O O O O O Hf Hf O O O Hf O Hf Hf Gd Ba Gd O O Gd O O Gd O O Gd Gd O Ba O O O O", "tags": "0101000011100001110111100100111111100110000111000101011000111001111011102221111221112111112212221111212212212112212121122121211112111222112111121111111111111111111", "positions_angstrom": [[4.026, 0.804, 6.325], [8.684, 4.76, 10.271], [7.85, 9.579, 5.479], [6.062, 7.703, 9.889], [6.425, 9.243, 6.237], [7.815, 1.216, 8.693], [9.622, 6.257, 6.154], [5.628, 2.714, 8.972], [6.337, 9.907, 13.267], [2.659, 2.566, 11.047], [8.373, 4.858, 11.889], [0.784, 2.546, 5.634], [5.471, 4.987, 5.685], [0.204, 5.222, 5.454], [9.85, 6.064, 7.773], [5.92, 9.391, 11.778], [7.057, 2.293, 9.656], [1.677, 9.858, 9.567], [6.724, 6.075, 7.746], [6.545, 6.29, 9.289], [1.621, 6.213, 9.366], [3.643, 3.729, 10.483], [7.602, 6.103, 12.626], [9.876, 7.841, 5.807], [8.093, 5.905, 5.645], [2.72, 8.143, 11.154], [2.8, 4.302, 5.573], [1.184, 4.244, 7.647], [6.628, 5.458, 14.678], [6.988, 1.956, 11.196], [10.251, 4.66, 9.982], [2.28, 1.834, 9.639], [5.551, 0.798, 13.558], [4.678, 3.983, 9.285], [5.562, 5.197, 9.91], [3.598, 0.368, 7.858], [8.024, 10.09, 8.602], [1.708, 6.804, 10.896], [5.958, 8.79, 14.335], [4.524, 2.376, 6.169], [1.084, 0.961, 5.937], [5.212, 10.276, 5.853], [9.383, 9.387, 6.049], [6.971, 8.56, 10.897], [7.984, 3.616, 9.445], [4.93, 9.008, 17.015], [1.238, 4.073, 6.035], [2.177, 0.593, 8.647], [4.113, 4.438, 7.826], [7.877, 1.804, 15.805], [6.049, 7.687, 5.838], [2.008, 5.85, 12.102], [2.629, 0.649, 5.456], [8.078, 9.43, 10.098], [4.03, 1.362, 13.612], [6.734, 9.429, 7.839], [9.28, 9.691, 7.654], [1.032, 0.646, 7.525], [8.064, 6.182, 9.84], [1.406, 3.012, 11.885], [0.894, 10.094, 12.187], [10.432, 10.447, 5.356], [4.257, 4.004, 6.268], [7.878, 10.362, 13.271], [8.159, 5.973, 14.176], [1.418, 9.174, 10.988], [0.366, 7.853, 11.018], [0.467, 5.274, 8.667], [6.947, 3.063, 16.313], [6.067, 5.726, 13.07], [3.462, 1.519, 12.08], [6.55, 6.152, 6.152], [5.407, 10.11, 23.595], [7.873, 8.691, 22.252], [2.858, 10.234, 23.708], [2.64, 1.824, 17.307], [8.001, 2.105, 19.946], [0.091, 1.477, 21.717], [6.665, 8.404, 16.245], [10.381, 10.262, 23.751], [9.709, 1.688, 23.398], [3.072, 0.377, 14.48], [0.176, 8.565, 21.69], [6.088, 4.296, 19.3], [9.476, 5.025, 23.265], [3.372, 5.284, 15.922], [4.152, 2.783, 14.352], [4.421, 6.589, 18.768], [5.945, 6.473, 15.658], [0.25, 5.059, 21.605], [2.969, 6.892, 23.636], [7.897, 4.839, 22.081], [2.61, 1.672, 19.262], [0.473, 3.35, 23.544], [8.342, 6.717, 23.726], [6.629, 10.296, 22.025], [7.392, 7.004, 20.25], [3.908, 2.96, 20.002], [4.089, 0.399, 19.04], [2.865, 6.533, 17.393], [5.437, 1.635, 21.789], [3.158, 3.301, 15.972], [4.112, 8.574, 23.146], [1.802, 3.346, 22.019], [0.13, 7.774, 16.307], [2.625, 8.601, 21.732], [1.514, 10.297, 22.102], [1.284, 6.87, 20.01], [4.164, 1.388, 23.399], [9.773, 1.53, 19.71], [2.611, 4.784, 18.579], [9.534, 8.366, 23.303], [0.282, 6.777, 23.607], [5.224, 5.438, 21.582], [2.703, 5.139, 21.791], [9.466, 10.024, 19.759], [5.69, 2.078, 24.407], [4.312, 4.918, 19.841], [2.569, 8.507, 18.478], [8.56, 3.297, 24.107], [6.838, 6.666, 22.208], [0.664, 5.091, 19.316], [7.948, 1.207, 22.677], [1.522, 3.117, 15.064], [4.232, 5.275, 23.3], [7.541, 5.482, 18.674], [10.325, 10.58, 14.812], [5.269, 8.564, 21.526], [0.832, 6.151, 17.374], [3.388, 3.352, 23.469], [1.45, 10.613, 19.993], [9.67, 7.789, 18.455], [9.294, 4.813, 19.106], [5.461, 7.104, 23.582], [2.642, 1.483, 21.877], [1.596, 6.801, 22.038], [8.011, 8.74, 19.163], [6.603, 10.072, 19.986], [5.92, 4.63, 24.086], [1.055, 3.052, 19.96], [9.223, 0.302, 16.461], [0.527, 9.564, 17.241], [0.712, 8.782, 19.275], [6.75, 3.144, 23.167], [2.92, 9.995, 16.647], [3.6, 7.138, 13.76], [4.637, 8.777, 19.36], [10.005, 1.525, 17.78], [7.644, 9.882, 17.479], [0.97, 1.515, 13.534], [0.258, 7.373, 14.375], [2.277, 7.919, 15.967], [9.702, 8.977, 13.4], [7.81, 7.606, 12.023], [7.163, 7.305, 17.824], [5.918, 1.875, 19.299], [7.613, 2.184, 13.278], [9.604, 2.555, 13.382], [0.266, 4.821, 13.626], [5.611, 2.569, 17.074], [8.775, 8.621, 15.645], [7.651, 4.342, 17.01], [6.61, 3.831, 14.817]]}, "run_times": ["melt and quench of 2 cells with the learned potential PET-MAD, 64 runs (163 atoms): 2,073 to 5,103 s each on 4 vCPUs (AMD EPYC, Intel Xeon).", "r²SCAN relaxation in VASP, 128 runs (163 atoms): 1,079 to 4,768 s each on 16 vCPUs (AMD EPYC, Intel Xeon).", "HSE06 single point in VASP, 4 runs (163 atoms): 1,829 to 2,457 s each on 16 vCPUs (AMD EPYC, Intel Xeon)."]}